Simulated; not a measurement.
{"formula": "YNiSb", "space_group": "F-43m", "property": "point defect", "of": {"defect": "Se on Sb's site"}, "method": {"name": "DD-RSH-CAM supercell at one k-point, with the atoms held where r²SCAN left them after a search in PBEsol, and corrected for its size", "program": "VASP 6.6.1, with our DFT code for the band gap and the permittivities, and pydefect 0.10.1 for the correction", "known_error": "Seventeen donors' levels were 0.19 eV from measured ones on average, but the six deeper than 0.1 eV were 0.4 off and the worst 1.7."}, "notes": ["Charges from +1 to −1 were calculated, in a supercell of 48 atoms whose images lie 11.0 Å apart. There, at one mean-value k-point, away from Γ, VASP relaxed ten defect structures with PBEsol, and then, with r²SCAN, the best at each charge that the defect held. A relaxation stops, often at its first step in the second functional, once it is predicted to gain under 4 meV more in the first or 8 meV in the second, and that gain is counted. One that runs out of steps may have up to 50 meV left. The size correction (after Kumagai and Oba) uses a static permittivity of 19.7.", "Only the nearest neighbours are listed, so longer bonds may be left out."], "caution": "Some of these results are doubtful; see the notes after them.", "values": {"host_band_gap_eV": 0.19}, "structure": {"cell": {"a": 6.33}, "sites": [["Y", "4a", 0, 0, 0], ["Ni", "4c", 0.25, 0.25, 0.25], ["Sb", "4b", 0.5, 0.5, 0.5]], "relaxed_in": "r²SCAN", "starting_structure": "a measured one from the Crystallography Open Database"}, "ground_state": {"method": "r²SCAN", "program": "our DFT code", "energy_above_hull_meV_per_atom": 0, "magnetic_order": "none"}, "notes_on_the_results": {"notes": ["VASP then ran DD-RSH-CAM on two of the defect's structures and on the perfect cell, with the atoms held. Those are the states that were stable in r²SCAN or might become so, and the hybrid hasn't tested any other charge. The valence-band top is the perfect cell's highest level, moved by r²SCAN's step from its k-point to the true top, and the gap of 0.2 eV is DD-RSH-CAM's by our DFT code. These values leave out spin–orbit coupling, which narrows the ground state's gap by 0.04 eV. DD-RSH-CAM's share of exact exchange falls from 100% at short range to 6% at long range, which is the inverse of the crystal's electronic permittivity, and is half way between at 0.4 Å. Where a band edge is made of d levels whose shell isn't full, DD-RSH-CAM's gap can be far too wide: by 1 to 3 eV in the monoxides from MnO to NiO (Liu et al., 2020, J. Phys.: Condens. Matter 32, 015502). In our tests it is 0.7 eV too wide in TiO₂, whose shell is empty, and in LiCoO₂, whose cobalt has no moment, it is 6.5 eV where HSE06 gives 4.2.", "A carrier that is widely spread in r²SCAN isn't shown to be localised in the hybrid. In so small a cell its exchange with itself and the size correction then make its level too deep, so that isn't settled.", "As the Fermi level rises through the gap, the defect's charge goes from +1 to 0. (+1/0) isn't settled, and came out 0.10 eV above the valence-band top and 0.09 eV below the conduction-band bottom. No negative state was found to be stable in the gap.", "Counting from the valence-band top, the study from r²SCAN's energies, in HSE06's gap of 0.4 eV, has (+1/0) shallow, about 0.027 eV from the conduction-band bottom by a hydrogen-like model.", "At a charge of +1, it has 4 Ni at 2.77 to 2.81 Å and 6 Y at 3.14 Å, where Sb had 4 Ni at 2.74 Å and 6 Y at 3.17 Å. At a charge of 0, with one unpaired electron, it has 4 Ni at 2.77 to 2.81 Å and 6 Y at 3.14 Å, where Sb had 4 Ni at 2.74 Å and 6 Y at 3.17 Å.", "At a charge of −1 the extra electrons spread widely from each of the search's usual starting structures that settled in PBEsol, whose conduction band lies too low. So four distorted starting structures were relaxed again at a k-point where that band lies 0.52 eV higher. None gave a settled structure with those electrons localised in the gap. A DX centre isn't ruled out.", "The remaining notes are on the crystal's structure and ground state.", "Without spin–orbit coupling, a narrow gap in r²SCAN of a compound of Sb, Te, Hg or Tl can be too wide as well as too narrow."]}, "run_times": {"this_property": ["Our DFT code, r²SCAN DFPT permittivity and Born charges with their ground state (3 atoms, 7×7×7 k-mesh, further k-points of its own for the field's response): 15 s on 4 vCPUs (AMD EPYC).", "Our DFT code, RPA@r²SCAN dielectric matrix at one q-point with its ground state (3 atoms, 2×2×2 k-mesh, 569 empty bands, 150 eV screening cutoff): 5 s on 4 vCPUs (AMD EPYC).", "Our DFT code, DD-RSH-CAM single point (3 atoms, 6×6×6 k-mesh): 14 s on 16 vCPUs (AMD EPYC).", "Our DFT code, DD-RSH-CAM's screened stand-in single point with band energies (3 atoms, 6×6×6 k-mesh, bands at 1 k-point): 21 s on 16 vCPUs (AMD EPYC).", "Our DFT code, r²SCAN single point (3 atoms, 5×5×5 k-mesh): 6 s on 4 vCPUs (AMD EPYC).", "Our DFT code, HSE06 single point with band energies (3 atoms, 6×6×6 k-mesh, bands at 1 k-point): 15 s on 16 vCPUs (AMD EPYC).", "Our DFT code, r²SCAN single point with band energies (3 atoms, 7×7×7 k-mesh, bands at 4 k-points): 5 s on 4 vCPUs (AMD EPYC).", "Our DFT code, r²SCAN DFPT Γ-point phonons, permittivity and Born charges with their ground state (3 atoms, 7×7×7 k-mesh, further k-points of its own for the field's response): 22 s on 4 vCPUs (AMD EPYC).", "pydefect, finite-size charge corrections, 10 runs: 2 to 3 s each on 4 vCPUs (AMD EPYC), summing to 22 s.", "Its runs, timed or not, include those on the perfect crystal, and the semilocal search for the defect's structures."]}}